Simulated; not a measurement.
{"series": "A molecule parts over two of the surface's atoms (the proton's relay: H₂O; the surface: hydroxylated MgO(111), with 13.1 bridging OH per nm²; the atoms to which its halves are drawn: Mg and OH)", "what_changes": "the etchant", "about": "These values are gathered from the members' own records, and the series may have further members that aren't given here. A pair of members is compared in the methods that have both. The methods disagree on it if two put it in opposite orders, each by more than any stated margin, and it's otherwise too close to tell if one is within that margin. Signs are counted likewise. A percentage is null where the mean size is within the margin. Agreement between methods doesn't show that they're right.", "quantities": [{"quantity": "the reaction energy, in eV", "methods_and_checks": ["Plane-wave PAW DFT on slabs in VASP 6.6.1, with no zero-point terms. A learned potential proposed the structures, r²SCAN+rVV10 converged them, and any other method is a single point on those. This sort of step hasn't been checked against measurements. Where 17 saddles from the same search were set against experiments, mostly for small molecules on silicon and metals, r²SCAN+rVV10's energy from the gas was off by 0.38 eV on average (70% of their mean size), and too low in 16. These checks, and any counts of repeated searches, are from calculations in our DFT code, another code. The quickest 26 of 28 steps that were searched afresh in both codes had the same sort of outcome, though in one a search found only a part of the path. Their r²SCAN+rVV10 barriers and other energies differed by a mean 0.018 eV (under 2%), and by at most 0.05 eV but for two reaction energies (0.13 and 0.28 eV), whose searches probably found different products. The other 2 weren't compared. RPBE has no dispersion term, so can put a state that dispersion binds, as it does a large adsorbed molecule, far too high. The methods' agreement is therefore also counted without it."], "members": [{"member": "HCl", "note": "Its own record lists a doubt.", "r²SCAN+rVV10": -0.37, "HSE06-D3(BJ)": -0.55, "rev-vdW-DF2": -0.34, "RPBE": -0.25}, {"member": "HF", "r²SCAN+rVV10": -0.94, "HSE06-D3(BJ)": -0.88, "rev-vdW-DF2": -0.92, "RPBE": -1.05}], "agreement": {"margin": 0.03, "all methods but RPBE": {"on_each_member's_sign": {"agree": 2, "disagree": 0}, "on_each_pair's_order": {"agree": 1, "disagree": 0}}, "all methods": {"on_each_member's_sign": {"agree": 2, "disagree": 0}, "on_each_pair's_order": {"agree": 1, "disagree": 0}}, "HSE06-D3(BJ) against r²SCAN+rVV10": {"on_each_member's_sign": {"agree": 2, "disagree": 0}, "on_each_pair's_order": {"agree": 1, "disagree": 0}, "mean_difference": -0.06, "mean_absolute_difference_as_percent_of_the_mean_size": 18.3, "mean_absolute_difference_in_changes_between_members_as_percent_of_their_mean_size": 42.1}, "rev-vdW-DF2 against r²SCAN+rVV10": {"on_each_member's_sign": {"agree": 2, "disagree": 0}, "on_each_pair's_order": {"agree": 1, "disagree": 0}, "mean_difference": 0.025, "mean_absolute_difference_as_percent_of_the_mean_size": 3.8, "mean_absolute_difference_in_changes_between_members_as_percent_of_their_mean_size": 1.8}, "RPBE against r²SCAN+rVV10": {"on_each_member's_sign": {"agree": 2, "disagree": 0}, "on_each_pair's_order": {"agree": 1, "disagree": 0}, "mean_difference": 0.005, "mean_absolute_difference_as_percent_of_the_mean_size": 17.6, "mean_absolute_difference_in_changes_between_members_as_percent_of_their_mean_size": 40.4}}}]}